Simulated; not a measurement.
{"formula": "Mn5Nb(PO4)6", "space_group": "P1", "property": "orbital make-up of the electronic states", "method": {"name": "r²SCAN+U (U = 1.7 eV on Mn), with Löwdin's projections of the states", "program": "our DFT code", "known_error": "In our tests on eleven compounds of Cr to Ni, VASP's U, which acts on other orbitals than our DFT code's, gave the d states 1 to 9 points more of the valence edge, in one made the lowest empty state another band's, and moved the d states' centre up by up to 0.4 eV and the anion's p down by up to 0.6 in the five where those were compared, while another choice of orbitals often changes a share by 10 to 60% of itself."}, "notes": ["Our DFT code projects the states on free atoms' orbitals, made orthogonal by Löwdin's method, and our own script averages over energy, so counts and shares are approximate.", "A shell's centre is the mean energy of the middle 80% of its filled states, over all its element's atoms, and its marks are the means around their 10% and 90% points. Its count includes its share of the bonds, so a formally empty shell has one too.", "What a shell has below the lowest energy that is counted, as in the 2s bands of N, O and F, is left out, so its count can be short.", "Energies are from the valence-band top, and states are counted down to −12 eV. A shell may have gaps between its marks, so its centre is a mean and needn't be a level. Weight in a distant band can pull a mark far out, and the centre too.", "The U lowers the filled states of the shell that it acts on and raises the empty ones, so these figures depend on its size.", "The shares of the highest filled and the lowest empty state are means over any states that are degenerate with them. Those within 0.3 eV can differ, since a flatter band nearby can outweigh that state.", "The rest of the states lies in shells that aren't named, such as most elements' outer s, or in no orbital, as between the atoms. Most metals' empty p shells aren't projected on, so their neighbours' counts and shares take in part of that weight.", "The remaining notes are on the crystal's structure and ground state.", "In our tests on oxides of divalent Mn or Ni, the gap in r²SCAN with a U was mostly too narrow, by up to 1.8 eV.", "r²SCAN+U can choose the wrong magnetic order, or give one to a crystal that really has none.", "With a U, an order of the d orbitals can distort a crystal far more than it really does."], "caution": "The crystal's structure or ground state is in some doubt; see the notes after the results.", "values": {"filled_shells": {"Mn 3d": {"electrons_per_atom": 5.0, "centre_eV": -3.22, "lower_mark_eV": -6.2, "upper_mark_eV": -0.9}, "Nb 4d": {"electrons_per_atom": 2.5, "centre_eV": -5.83, "lower_mark_eV": -9.4, "upper_mark_eV": -2.5}, "P 3p": {"electrons_per_atom": 1.0, "centre_eV": -6.02, "lower_mark_eV": -7.7, "upper_mark_eV": -2.9}, "O 2p": {"electrons_per_atom": 5.1, "centre_eV": -3.88, "lower_mark_eV": -7.6, "upper_mark_eV": -1.3}}, "shares_within_0.3_eV_of_the_valence_band_top_percent": {"O 2p": 49, "Mn 3d": 45, "P 3p": 1, "the rest": 5}, "shares_within_0.3_eV_of_the_conduction_band_bottom_percent": {"Mn 3d": 59, "O 2p": 29, "P 3p": 2, "Nb 4d": 1, "the rest": 9}, "shares_of_the_highest_filled_state_percent": {"O 2p": 53, "Mn 3d": 41, "P 3p": 1, "the rest": 6}, "shares_of_the_lowest_empty_state_percent": {"Mn 3d": 62, "O 2p": 24, "P 3p": 2, "Nb 4d": 1, "the rest": 11}, "other_spins_edge_below_the_valence_band_top_eV": 0.12, "other_spins_edge_above_the_conduction_band_bottom_eV": 0.06, "top_and_bottom_have_opposite_spins": false}, "structure": {"cell": {"a": 8.453, "b": 8.545, "c": 8.58, "alpha": 117.52, "beta": 91.6, "gamma": 119.46}, "sites": [["Mn", "1a", 0, 0, 0], ["Mn", "1a", 0.1382, 0.7036, 0.8491], ["Mn", "1a", 0.2779, 0.4133, 0.7066], ["Mn", "1a", 0.618, 0.6723, 0.3229], ["Mn", "1a", 0.7918, 0.423, 0.2099], ["Nb", "1a", 0.4974, 0.999, 0.4964], ["P", "1a", 0.0795, 0.9101, 0.3043], ["P", "1a", 0.184, 0.4985, 0.3977], ["P", "1a", 0.3864, 0.2041, 0.8959], ["P", "1a", 0.6046, 0.9294, 0.1043], ["P", "1a", 0.6764, 0.5081, 0.6062], ["P", "1a", 0.8978, 0.214, 0.8158], ["O", "1a", 0.0309, 0.5351, 0.3647], ["O", "1a", 0.0643, 0.3872, 0.7954], ["O", "1a", 0.081, 0.8908, 0.116], ["O", "1a", 0.1102, 0.1118, 0.4584], ["O", "1a", 0.1618, 0.3022, 0.2422], ["O", "1a", 0.198, 0.523, 0.5889], ["O", "1a", 0.2213, 0.0207, 0.9039], ["O", "1a", 0.2478, 0.8929, 0.3534], ["O", "1a", 0.3313, 0.3316, 0.8621], ["O", "1a", 0.3851, 0.6942, 0.4291], ["O", "1a", 0.4099, 0.7685, 0.9511], ["O", "1a", 0.4475, 0.0919, 0.7328], ["O", "1a", 0.5215, 0.5269, 0.6784], ["O", "1a", 0.5508, 0.3667, 0.0837], ["O", "1a", 0.5769, 0.8868, 0.2676], ["O", "1a", 0.6142, 0.271, 0.5305], ["O", "1a", 0.6613, 0.1566, 0.1849], ["O", "1a", 0.6848, 0.5404, 0.4461], ["O", "1a", 0.7346, 0.052, 0.6209], ["O", "1a", 0.7605, 0.8973, 0.0497], ["O", "1a", 0.8353, 0.3287, 0.9621], ["O", "1a", 0.8709, 0.653, 0.7565], ["O", "1a", 0.8873, 0.7158, 0.2746], ["O", "1a", 0.9447, 0.0765, 0.8436]], "relaxed_in": "r²SCAN+U (U = 1.7 eV on Mn)", "starting_structure": "a calculated one from the Materials Project"}, "ground_state": {"method": "r²SCAN+U", "program": "our DFT code", "energy_above_hull_meV_per_atom": 39, "magnetic_order": "ferrimagnetic", "kind_of_order_is_decided_in_this_method": false}, "notes_on_the_results": {"notes": ["The remaining notes are on the crystal's structure and ground state.", "The crystal's relaxation began in space group R3 with 36 atoms in the primitive cell, and didn't keep that symmetry.", "The magnetic order is undecided, since the lowest states are too close to rank with confidence.", "The electrons with a U may settle in several states, and this is the lowest that a search found in this cell."]}, "run_times": {"this_property": ["Our DFT code, r²SCAN+U single point with density of states (36 atoms, 4×4×4 k-mesh, 576-point k-mesh for the density of states, spin-polarised): 12 min on 16 vCPUs (AMD EPYC)."]}}